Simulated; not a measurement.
{"formula": "La2Ir4AlSn3", "space_group": "P-4m2", "property": "relaxed structure and formation energy", "method": {"name": "r²SCAN", "program": "our DFT code", "known_error": "On alloys and other crystals with few anions or none in our tests, it missed measured formation enthalpies by 0.05 eV per atom and volumes by 1.5% on average. Its competing phases and elements may have used any of our builds. Put on one zero, their energies agreed within 0.13 meV per atom in nine of ten, but about one magnetic run in fifty ended in another state."}, "notes": ["A learned potential took the relaxation's first steps, and DFT finished it. No distortion of lower symmetry was looked for, except any that an order of spins or orbitals brings, so the crystal may be unstable against one.", "The values with spin–orbit coupling rest on a further run, with no atom moved. All the others leave it out. In our tests on six compounds, our DFT code and VASP differed by 0.01 eV per atom on average in the coupling's effect on the formation energy.", "The hull is built from a list of measured and predicted phases of these elements, in the same method. Most of those were relaxed by a learned potential and then loosely by DFT, which in a few left the potential's cell as it was.", "In our tests the cohesive energies of 22 transition metals missed by 0.4 eV per atom on average, and a compound carries its elements' errors in proportion.", "The states at the Fermi level are averaged over about 0.1 eV.", "A label such as Ir1 counts that element's sites, in the structure's order.", "The formation energy is relative to double hcp La, fcc Ir, fcc Al and grey Sn.", "Our list of phases has no other structure of this formula, so none was compared.", "r²SCAN puts grey tin, the reference for Sn, about 0.1 eV per atom too far below white tin, the metal (against the real difference in Mehl et al., arXiv:2010.07168). So a metal's formation energy can be about 0.1 eV too high for each Sn atom, as our fit to measured intermetallics also finds, with a wide scatter. That changes its energy above the hull only where elemental Sn is a competing phase."], "values": {"formation_energy_eV_per_atom": -0.723, "energy_above_hull_meV_per_atom": 89, "cohesive_energy_eV_per_atom": 5.7, "band_gap_eV": 0.0, "states_at_fermi_level_per_eV_per_atom": 0.67, "unenhanced_sommerfeld_coefficient_mJ_per_K2_per_mol_of_atoms": 1.58, "density_g_per_cm3": 11.18, "volume_Å3_per_atom": 21.23, "magnetic_order": "none", "formation_energy_with_spin_orbit_eV_per_atom": -0.713, "band_gap_with_spin_orbit_eV": 0.0, "states_at_fermi_level_with_spin_orbit_per_eV_per_atom": 0.58, "dimensions_of_bonding": 3, "is_polar": false, "nearest_neighbours_Å": {"Ir–Al": 2.61, "Ir–Sn": 2.61, "La–Ir": 3.38}, "neighbours": {"La": "8 Ir (4 at 3.38 and 4 at 3.54 Å), 6 Sn (4 at 3.39 and 2 at 3.48 Å) and 2 Al at 3.48 Å", "Ir1 and Ir2": "4 Sn at 2.63 Å, 4 Ir at 3.12 Å and 4 La at 3.54 Å", "Ir3": "2 Al at 2.61 Å, 3 Sn (2 at 2.61 and 1 at 2.62 Å) and 4 La at 3.38 Å", "Al": "4 Ir at 2.61 Å, 4 Sn at 3.12 Å and 4 La at 3.48 Å [distorted cuboctahedron]", "Sn1": "4 Ir at 2.61 Å, 4 Al at 3.12 Å and 4 La at 3.48 Å [distorted cuboctahedron]", "Sn2": "5 Ir (1 at 2.62 and 4 at 2.63 Å) and 4 La at 3.39 Å"}, "lowest_mixture_of_other_formulas": [{"formula": "LaIr2Sn2", "space_group": "P4/nmm", "share_of_atoms": 0.5, "formation_energy_eV_per_atom": -0.68, "structure_is_by_analogy": true}, {"formula": "LaIrSn", "space_group": "P-62m", "share_of_atoms": 0.3, "formation_energy_eV_per_atom": -0.883, "structure_is_from": "the Materials Project"}, {"formula": "IrAl", "space_group": "Pm-3m", "share_of_atoms": 0.2, "formation_energy_eV_per_atom": -1.037, "structure_is_from": "the Materials Project"}], "energy_above_that_mixture_meV_per_atom": 89}, "structure": {"cell": {"a": 4.41, "c": 10.919}, "sites": [["La", "2g", 0, 0.5, 0.2531], ["Ir", "1a", 0, 0, 0], ["Ir", "1b", 0.5, 0.5, 0], ["Ir", "2g", 0, 0.5, 0.6285], ["Al", "1c", 0.5, 0.5, 0.5], ["Sn", "1d", 0, 0, 0.5], ["Sn", "2g", 0, 0.5, 0.8683]], "relaxed_in": "r²SCAN", "before_relaxation": {"source": "a guess, made by putting other elements into a known structure and scaling its cell", "space_group": "P-4m2", "cell": {"a": 4.457, "c": 10.823}, "sites": [["La", "2g", 0, 0.5, 0.2526], ["Ir", "1a", 0, 0, 0], ["Ir", "1b", 0.5, 0.5, 0], ["Ir", "2g", 0, 0.5, 0.6343], ["Al", "1c", 0.5, 0.5, 0.5], ["Sn", "1d", 0, 0, 0.5], ["Sn", "2g", 0, 0.5, 0.8744]]}}, "notes_on_the_results": {"notes": ["No lower state came from starting with parallel or opposed spins."]}, "run_times": {"relaxation_and_ground_state": ["The learned potential PET-MAD, first guess at the structure, which DFT may not use (10 atoms): 11 s on 4 vCPUs (AMD EPYC).", "Our DFT code, r²SCAN single point, 10 runs: from 12 s (10 atoms, 144 k-points, light settings) to 52 s (20 atoms, 72 k-points, spin-polarised, light settings) on 4 vCPUs (AMD EPYC), summing to 4.8 min.", "Our DFT code, r²SCAN single point (20 atoms, 72 k-points, spin-polarised, light settings): 29 s on 16 vCPUs (AMD EPYC).", "Our DFT code, r²SCAN relaxation (10 atoms, 196 k-points, 5 steps): 12 s on 16 vCPUs (AMD EPYC).", "Our DFT code, r²SCAN single point with band energies (10 atoms, 200 k-points, bands at 121 k-points): 16 s on 16 vCPUs (AMD EPYC).", "Our DFT code, r²SCAN single point with density of states (10 atoms, 147 k-points, 1,176-point k-mesh for the density of states): 16 s on 16 vCPUs (AMD EPYC).", "Our DFT code, r²SCAN+SOC single point with density of states (10 atoms, 147 k-points, 1,176-point k-mesh for the density of states): 35 s on 16 vCPUs (AMD EPYC).", "Together these used 49 vCPU-minutes."]}}